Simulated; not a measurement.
{"formula": "MnIn3Br5", "space_group": "I4/mcm", "property": "relaxed structure and formation energy", "method": {"name": "r²SCAN+U+rVV10 (U = 1.7 eV on Mn)", "program": "dft", "known_error": "On oxides and halides with a U in our tests, it missed measured formation enthalpies by 0.03 eV per atom and volumes by 2% on average. Its competing phases and elements may have used any of our builds. Put on one zero, their energies agreed within 0.13 meV per atom in nine of ten, but about one magnetic run in fifty ended in another state."}, "notes": ["A learned potential took the relaxation's first steps, and DFT finished it. No distortion of lower symmetry was looked for, except any that an order of spins or orbitals brings, so the crystal may be unstable against one.", "The hull is built from a list of measured and predicted phases of these elements, in the same method. Most of those were relaxed by a learned potential and then loosely by DFT, which in a few left the potential's cell as it was.", "The energies of the metals with a U, and of O₂, F₂ and Cl₂, each have a shift that is fitted to measured formation enthalpies.", "A label such as In1 counts that element's sites, in the structure's order.", "The formation energy is relative to Mn's fitted energy, fcc In and solid Br₂.", "Our list of phases has no other structure of this formula, so none was compared.", "In our tests on five chlorides and bromides, the gap in r²SCAN with a U was up to 1.5 eV too narrow.", "r²SCAN+U+rVV10 can choose the wrong magnetic order, or give one to a crystal that really has none."], "values": {"formation_energy_eV_per_atom": -0.874, "energy_above_hull_meV_per_atom": 41, "band_gap_eV": 1.91, "gap_is_direct": true, "least_direct_gap_eV": 1.91, "density_g_per_cm3": 4.83, "volume_Å3_per_atom": 30.51, "magnetic_order": "antiferromagnetic", "kind_of_order_is_decided_in_this_method": true, "net_moment_μB_per_formula_unit": 0.0, "dimensions_of_bonding": 3, "is_polar": false, "nearest_neighbours_Å": {"Mn–Br": 2.51, "In–Br": 3.16}, "neighbours": {"Mn": "4 Br at 2.51 Å [MnBr₄ tetrahedron, angles 102 to 113°]", "In1": "10 Br (8 at 3.46 and 2 at 4.03 Å)", "In2": "8 Br (2 at 3.16, 2 at 3.28 and 4 at 3.56 Å) and 1 In at 3.41 Å", "Br1": "6 In (4 at 3.16 and 2 at 4.03 Å)", "Br2": "1 Mn at 2.51 Å and 5 In (1 at 3.28, 2 at 3.46 and 2 at 3.56 Å)"}, "lowest_mixture_of_other_formulas": [{"formula": "MnInBr3", "space_group": "Pnma", "share_of_atoms": 0.556, "formation_energy_eV_per_atom": -1.054, "structure_is_from": "the Materials Project"}, {"formula": "InBr", "space_group": "Cmcm", "share_of_atoms": 0.444, "formation_energy_eV_per_atom": -0.741, "structure_is_from": "the Materials Project"}], "energy_above_that_mixture_meV_per_atom": 41}, "structure": {"cell": {"a": 8.257, "c": 16.106}, "sites": [["Mn", "4b", 0, 0.5, 0.25], ["In", "4a", 0, 0, 0.25], ["In", "8h", 0.1458, 0.6458, 0], ["Br", "4c", 0, 0, 0], ["Br", "16l", 0.1672, 0.6672, 0.3483]], "relaxed_in": "r²SCAN+U+rVV10 (U = 1.7 eV on Mn)", "before_relaxation": {"source": "a calculated one from the Alexandria database", "space_group": "I4/mcm", "cell": {"a": 8.523, "c": 16.172}, "sites": [["Mn", "4b", 0, 0.5, 0.25], ["In", "4a", 0, 0, 0.25], ["In", "8h", 0.1515, 0.6515, 0], ["Br", "4c", 0, 0, 0], ["Br", "16l", 0.1611, 0.6611, 0.3471]]}}, "notes_on_the_results": {"notes": ["Through its 4 Br, Mn shares edges with 8 In, and corners with 4 In. Through its 10 Br, In1 shares faces with 8 In, edges with 4 Mn and 4 In, and corners with 10 In. Through its 8 Br, In2 shares faces with 9 In, edges with 2 Mn, and corners with 2 Mn and 6 In.", "Occupations of the d shells' natural orbitals, out of 1 for each spin, with U = 1.7 eV on Mn: Mn, majority 1.00 × 2, 0.99 × 3 and minority 0.08 × 2, 0.06, 0.04, 0.03.", "The band gap is direct, at the zone-boundary point k = (0, 0, 1). Here k is in the reciprocal axes of the conventional cell."]}, "run_times": {"relaxation_and_ground_state": ["The learned potential PET-OMat, first guess at the structure, which DFT may not use (18 atoms): 9 s on 4 vCPUs (AMD EPYC).", "r²SCAN+U+rVV10 single point, 4 runs (18 atoms, spin-polarised): from 17 s (16 k-points, light settings) to 21 s (32 k-points, light settings) on 4 vCPUs (Intel Xeon), summing to 76 s.", "r²SCAN+U+rVV10 single point, 5 runs (36 atoms, spin-polarised, light settings): from 5 s to 18 s (both of those: 8 k-points) on 16 vCPUs, summing to 57 s.", "r²SCAN+U+rVV10 relaxation, 3 runs (18 atoms, spin-polarised): from 13 s to 37 s (both of those: 75 k-points, 2 steps) on 16 vCPUs (Intel Xeon), summing to 69 s.", "r²SCAN+U+rVV10 single point with band energies, 4 runs (18 atoms, 75 k-points, spin-polarised): from 8 s (bands at 6 k-points) to 40 s (bands at 38 k-points) on 16 vCPUs, summing to 2.0 min.", "Together these used 71 vCPU-minutes."]}}